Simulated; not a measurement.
{"formula": "Sc4Ni3Pt2", "space_group": "C2/m", "property": "plasma frequency and Fermi velocity", "method": {"name": "r²SCAN", "program": "The DFT code and BoltzTraP2 26.3.1", "known_error": "In our tests on 28 metals, its plasma frequencies missed the measured ones by 13% in the median and were mostly too high, most of all in the magnets Fe and FeSn, at 1.7 and 2.6 times the measured."}, "notes": ["BoltzTraP2 interpolated the bands from 2881 irreducible k-points. The sums over the Fermi surface are at 300 K, without spin–orbit coupling. The plasma frequency is Drude's, unscreened. All electrons are taken to have one mean free path λ, which isn't calculated. Correlations that make electrons heavier are left out."], "values": {"plasma_frequency_eV": 3.86, "rms_fermi_velocity_1e5_m_per_s": 3.9, "resistivity_times_mean_free_path_1e-16_ohm_m2": 13.7, "lowest_plasma_frequency_eV": 3.21, "highest_plasma_frequency_eV": 4.63, "resistivity_times_mean_free_path_along_best_axis_1e-16_ohm_m2": 9.87, "resistivity_times_mean_free_path_along_worst_axis_1e-16_ohm_m2": 18.5}, "structure": {"cell": {"a": 8.192, "b": 4.748, "c": 8.418, "beta": 116.8}, "sites": [["Sc", "4i", 0.1716, 0, 0.3523], ["Sc", "4i", 0.3935, 0, 0.1314], ["Ni", "2a", 0, 0, 0], ["Ni", "4h", 0, 0.2568, 0.5], ["Pt", "4i", 0.2395, 0, 0.7743]], "relaxed_in": "r²SCAN", "starting_structure": "a calculated one from the Alexandria database"}, "ground_state": {"method": "r²SCAN", "program": "dft", "energy_above_hull_meV_per_atom": 77, "magnetic_order": "none"}, "notes_on_the_results": {"notes": ["The plasma frequency is 4.63 eV at 8° from [101], 3.59 at 6° from [10−1] and 3.21 along b, with a root mean square of 3.86. On their own k-mesh, these sums have 0.61 states per eV and atom at the Fermi level.", "The resistivity times λ is 9.87 × 10⁻¹⁶ Ω m² at 9° from [101], 15.7 at 7° from [10−1] and 18.5 along b, with a harmonic mean of 13.7."]}, "run_times": {"this_property": ["r²SCAN single point with band energies, 9 runs (9 atoms, 300 k-points): from 10 s (bands at 154 k-points) to 49 s (bands at 960 k-points) on 16 vCPUs (Intel Xeon), summing to 4.5 min.", "BoltzTraP2, band interpolation and Boltzmann transport, 4 runs (9 atoms, 4 bands): from 3 s (154 irreducible k-points) to 32 s (2,881 irreducible k-points) on 4 vCPUs (AMD EPYC), summing to 43 s.", "Together these used 74 vCPU-minutes."]}}